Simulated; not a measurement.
{"formula": "CaYIrAg", "space_group": "P4mm", "property": "electric field gradients and quadrupole couplings", "method": {"name": "r²SCAN", "program": "dft", "known_error": "These runs use the DFT code's usual PAW data, as the ground state did."}, "notes": ["The gradients are for atoms at rest. Vzz is the tensor's principal value of largest size. A coupling is the size of eQVzz/h, for the isotope's tabulated quadrupole moment Q (Stone, IAEA, INDC(NDS)-0833, 2021).", "Spin–orbit coupling is left out, which can move the gradients at and beside Ir. In our tests it moved some heavy elements' by next to nothing, and Bi's in Bi₂Se₃ by over half.", "The gradients are those of the magnetic state, whose order, uneven filling of the orbitals or slight distortion can give a site a gradient or an asymmetry that the structure's symmetry forbids. Where it makes a site's atoms differ, the largest is given. An NQR line leaves out the hyperfine field of that order, which would split it."], "caution": "Some of these results are doubtful; see the notes after them.", "structure": {"cell": {"a": 3.457, "c": 7.414}, "sites": [["Ca", "1a", 0, 0, 0], ["Y", "1a", 0, 0, 0.4499], ["Ir", "1b", 0.5, 0.5, 0.247], ["Ag", "1b", 0.5, 0.5, 0.7199]], "relaxed_in": "r²SCAN", "starting_structure": "a calculated one from the Alexandria database"}, "values": {"sites": {"Ca": {"Vzz_1e21_V_per_m2": -0.77, "asymmetry": 0.0, "isotope": "43Ca", "quadrupole_coupling_size_MHz": 0.756, "highest_NQR_line_MHz": 0.162}, "Y": {"Vzz_1e21_V_per_m2": 1.11, "asymmetry": 0.0}, "Ir": {"Vzz_1e21_V_per_m2": 4.17, "asymmetry": 0.0, "Vzz_axis": "along c", "isotope": "191Ir", "quadrupole_coupling_size_MHz": 82.2, "highest_NQR_line_MHz": 41.1}, "Ag": {"Vzz_1e21_V_per_m2": null}}}, "ground_state": {"method": "r²SCAN", "program": "dft", "energy_above_hull_meV_per_atom": 95, "magnetic_order": "ferromagnetic", "kind_of_order_is_decided_in_this_method": false}, "notes_on_the_results": {"notes": ["In 10²¹ V/m², Vzz comes out as −0.19 (asymmetry 0.00) at Ag. That isn't given as a value, since it changes much with the k-points.", "By Löwdin's projections in the DFT code, Ir's d orbitals hold 8.20 electrons, and dxy + dx²−y² − (dxz + dyz)/2 − dz² is −0.10, with z along the axis of Vzz. These counts move charge from anions to cations, so they compare only between sites with like neighbours, and to about 0.03 electron. A positive imbalance makes Vzz more positive, but uneven p orbitals, which aren't counted, often outweigh it.", "The gradient at Ir is less sure than the known error says.", "At Ca and Y, a coarser mesh of k-points may change the gradient by up to a quarter, or by 0.04 × 10²¹ V/m² where it is small.", "The remaining notes are on the crystal's structure and ground state.", "The magnetic order is undecided, since the lowest states are too close to rank with confidence. DFT often gives a metal weak moments that the real one lacks, so this one's may not be real."]}, "run_times": {"this_property": ["r²SCAN single point with electric field gradients (4 atoms, 11,264 k-points, spin-polarised): 3.1 min on 16 vCPUs (Intel Xeon).", "r²SCAN single point with electric field gradients on a coarser k-mesh as a check (4 atoms, 4,536 k-points, spin-polarised): 3.3 min on 4 vCPUs (Intel Xeon).", "r²SCAN single point (4 atoms, 2,352 k-points, spin-polarised): 2.5 min on 4 vCPUs (AMD EPYC).", "Together these used 73 vCPU-minutes."]}}